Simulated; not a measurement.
{"formula": "AlF3", "space_group": "Pm-3m", "property": "second-order optical susceptibility", "method": {"name": "the symmetry of the structure as r²SCAN relaxed it, within 0.03 Å", "program": "dft", "known_error": "It is exact for that structure, but the relaxation can lose a weak distortion, and can't find one that the starting structure's symmetry forbids."}, "notes": ["The remaining notes are on the crystal's structure and ground state.", "A real form can lie above another if it is made at high pressure or temperature. DFT can also misrank two forms, as r²SCAN puts rutile above anatase, and hcp Co above bcc.", "The gap of a halide in r²SCAN is typically 25 to 35% too narrow, by our tests."], "values": {"powder_d_pm_per_V": 0.0, "largest_d_with_pump_and_harmonic_polarised_alike_pm_per_V": 0.0}, "structure": {"cell": {"a": 3.596}, "sites": [["Al", "1a", 0, 0, 0], ["F", "3d", 0.5, 0, 0]], "relaxed_in": "r²SCAN", "starting_structure": "a calculated one from the Materials Project"}, "ground_state": {"method": "r²SCAN", "program": "dft", "energy_above_hull_meV_per_atom": 10, "magnetic_order": "none"}, "notes_on_the_results": {"notes": ["It is zero, since the crystal has an inversion centre.", "The remaining notes are on the crystal's structure and ground state.", "The crystal's relaxation began in space group P321 with 12 atoms in the primitive cell, and ended within 0.03 Å of the higher symmetry of space group Pm-3m.", "The crystal lies 10 meV per atom above another structure of this formula, a measured one (COD 1000467) in space group R-3c."]}}